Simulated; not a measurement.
{"formula": "C12H7Br2N", "space_group": "P2_1", "property": "electric field gradients and quadrupole couplings", "method": {"name": "r²SCAN+rVV10", "program": "dft", "known_error": "In our tests on 74 crystals, 83 quadrupole couplings of various elements lay typically 10% from the measured ones, and within 25% four times in five, though small ones can be far off."}, "notes": ["The gradients are for atoms at rest. Vzz is the tensor's principal value of largest size. A coupling is the size of eQVzz/h, for the isotope's tabulated quadrupole moment Q (Stone, IAEA, INDC(NDS)-0833, 2021). A site's number counts its element's sites in the structure's order.", "Our tests had no ²H, and no ¹⁴N in a molecule. Where water or a CH₃, NH₃ or NH₄ group turns, a measured coupling is an average, and can be far smaller.", "The remaining notes are on the crystal's structure and ground state.", "In a crystal of molecules, the gap in r²SCAN+rVV10 was typically 35 to 45% narrower than by G₀W₀ in our tests."], "caution": "Some of these results are doubtful; see the notes after them.", "structure": {"cell": {"a": 3.864, "b": 10.93, "c": 11.803, "beta": 89.71}, "sites": [["C", "2a", 0.0478, 0, 0.4309], ["C", "2a", 0.0796, 0.9218, 0.8417], ["C", "2a", 0.1105, 0.9515, 0.5378], ["C", "2a", 0.126, 0.9156, 0.7249], ["C", "2a", 0.1511, 0.9329, 0.3369], ["C", "2a", 0.1936, 0.8238, 0.9063], ["C", "2a", 0.2788, 0.8372, 0.552], ["C", "2a", 0.2876, 0.8142, 0.672], ["C", "2a", 0.3222, 0.8213, 0.3511], ["C", "2a", 0.3537, 0.7239, 0.8537], ["C", "2a", 0.3908, 0.772, 0.4567], ["C", "2a", 0.4059, 0.7171, 0.7381], ["H", "2a", 0.0487, 0.499, 0.1187], ["H", "2a", 0.0812, 0.5871, 0.5796], ["H", "2a", 0.1025, 0.5761, 0.3415], ["H", "2a", 0.0996, 0.9668, 0.2524], ["H", "2a", 0.1553, 0.8241, 0.9973], ["H", "2a", 0.4691, 0.1865, 0.5349], ["H", "2a", 0.467, 0.1387, 0.2996], ["N", "2a", 0.0263, 0.9975, 0.6427], ["Br", "2a", 0.467, 0.7353, 0.2185], ["Br", "2a", 0.4931, 0.0909, 0.055]], "relaxed_in": "r²SCAN+rVV10", "starting_structure": "a measured one from the Crystallography Open Database"}, "values": {"sites": {"C1": {"Vzz_1e21_V_per_m2": 2.05, "asymmetry": 0.19}, "C2": {"Vzz_1e21_V_per_m2": 2.22, "asymmetry": 0.21}, "C3": {"Vzz_1e21_V_per_m2": -2.69, "asymmetry": 0.18}, "C4": {"Vzz_1e21_V_per_m2": -2.76, "asymmetry": 0.13}, "C5": {"Vzz_1e21_V_per_m2": 2.42, "asymmetry": 0.27}, "C6": {"Vzz_1e21_V_per_m2": 2.47, "asymmetry": 0.28}, "C7": {"Vzz_1e21_V_per_m2": 1.69, "asymmetry": 0.29}, "C8": {"Vzz_1e21_V_per_m2": 1.64, "asymmetry": 0.45}, "C9": {"Vzz_1e21_V_per_m2": 3.07, "asymmetry": 0.99}, "C10": {"Vzz_1e21_V_per_m2": 3.15, "asymmetry": 0.99}, "C11": {"Vzz_1e21_V_per_m2": 2.07, "asymmetry": 0.07}, "C12": {"Vzz_1e21_V_per_m2": 2.23, "asymmetry": 0.13}, "H1": {"Vzz_1e21_V_per_m2": 2.85, "asymmetry": 0.07, "isotope": "2H", "quadrupole_coupling_size_MHz": 0.197, "highest_NQR_line_MHz": 0.151}, "H2": {"Vzz_1e21_V_per_m2": 2.91, "asymmetry": 0.07, "isotope": "2H", "quadrupole_coupling_size_MHz": 0.201, "highest_NQR_line_MHz": 0.154}, "H3": {"Vzz_1e21_V_per_m2": 3.64, "asymmetry": 0.16, "isotope": "2H", "quadrupole_coupling_size_MHz": 0.251, "highest_NQR_line_MHz": 0.199}, "H4": {"Vzz_1e21_V_per_m2": 2.84, "asymmetry": 0.07, "isotope": "2H", "quadrupole_coupling_size_MHz": 0.196, "highest_NQR_line_MHz": 0.151}, "H5": {"Vzz_1e21_V_per_m2": 2.86, "asymmetry": 0.07, "isotope": "2H", "quadrupole_coupling_size_MHz": 0.197, "highest_NQR_line_MHz": 0.152}, "H6": {"Vzz_1e21_V_per_m2": 2.86, "asymmetry": 0.07, "isotope": "2H", "quadrupole_coupling_size_MHz": 0.198, "highest_NQR_line_MHz": 0.152}, "H7": {"Vzz_1e21_V_per_m2": 2.87, "asymmetry": 0.07, "isotope": "2H", "quadrupole_coupling_size_MHz": 0.198, "highest_NQR_line_MHz": 0.152}, "N": {"Vzz_1e21_V_per_m2": -7.84, "asymmetry": 0.11, "isotope": "14N", "quadrupole_coupling_size_MHz": 3.88, "highest_NQR_line_MHz": 3.01}, "Br1": {"Vzz_1e21_V_per_m2": 73.4, "asymmetry": 0.09, "Vzz_axis": "towards a neighbouring C", "isotope": "79Br", "quadrupole_coupling_size_MHz": 548, "highest_NQR_line_MHz": 274}, "Br2": {"Vzz_1e21_V_per_m2": 72.9, "asymmetry": 0.04, "Vzz_axis": "towards a neighbouring C", "isotope": "79Br", "quadrupole_coupling_size_MHz": 544, "highest_NQR_line_MHz": 272}}}, "ground_state": {"method": "r²SCAN+rVV10", "program": "dft", "energy_above_hull_meV_per_atom": 238, "magnetic_order": "none"}, "notes_on_the_results": {"notes": ["By Löwdin's projections, Br1's p orbital along the axis of Vzz holds 1.21 electrons, and the two across it 1.94 each on average; Br2's p orbital along the axis of Vzz holds 1.21 electrons, and the two across it 1.94 each on average. These counts move charge from anions to cations, so they compare only between sites with like neighbours, and to about 0.03 electron. In our tests such counts followed large changes of a gradient, but not always those of about 10%.", "Where the asymmetry is near 1, Vzz's sign and axis say little.", "The remaining notes are on the crystal's structure and ground state.", "Its volume ends 5% smaller than in the measured structure from which it began. The calculation leaves out thermal and zero-point expansion."]}, "run_times": {"this_property": ["r²SCAN+rVV10 single point with electric field gradients (44 atoms, 90 k-points): 20 s on 16 vCPUs (AMD EPYC).", "r²SCAN+rVV10 single point (44 atoms, 90 k-points): 34 s on 16 vCPUs (Intel Xeon).", "Together these used 14 vCPU-minutes."]}}